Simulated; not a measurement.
{"formula": "Ba2MnIr3O12", "space_group": "R-3m", "property": "orbital make-up of the electronic states", "method": {"name": "r²SCAN, with Löwdin's projections of the states", "program": "our DFT code", "known_error": "In our tests on 61 crystals, our DFT code and VASP agreed within 0.05 eV on a centre and 1 point on a share nine times in ten, but another choice of orbitals often changes a share by 10 to 60% of itself, and typically moves a centre by 0.1 eV, or by 0.3 for an early metal's d and 0.7 for a metal's p."}, "notes": ["Our DFT code projects the states on free atoms' orbitals, made orthogonal by Löwdin's method, and our own script averages over energy, so counts and shares are approximate.", "A shell's centre is the mean energy of the middle 80% of its filled states, over all its element's atoms, and its marks are the means around their 10% and 90% points. Its count includes its share of the bonds, so a formally empty shell has one too.", "What a shell has below the lowest energy that is counted, as in the 2s bands of N, O and F, is left out, so its count can be short.", "Energies are from the Fermi level, and states are counted down to −12 eV, or −17 for Ba 5p. A shell may have gaps between its marks, so its centre is a mean and needn't be a level. Weight in a distant band can pull a mark far out, and the centre too.", "Densities of states are of both spins, and are converged to about 5%, except beside narrow peaks and in dips. Those at the Fermi level are averaged over about 0.1 eV, so beside a steep edge they take in its tail.", "The rest of the states lies in shells that aren't named, such as most elements' outer s, or in no orbital, as between the atoms. Most metals' empty p shells aren't projected on, so their neighbours' counts and shares take in part of that weight.", "The empty d shell of Ba is projected on for the shares, and not for the counts.", "The d shell of Ba is wide enough to take in part of the neighbours' states, so its weight at the Fermi level can be too high.", "These states are calculated without spin–orbit coupling, which would split Ba 5p and Ir 5d.", "The remaining notes are on the crystal's structure and ground state.", "Without a U, r²SCAN can turn an insulating oxide or halide with moments into a metal.", "The magnetic orders were compared without spin–orbit coupling, which is strong on Ir, and can change which is lowest.", "r²SCAN can give a metal moments that are too large, or that the real one lacks, and can choose the wrong order."], "caution": "The crystal's structure or ground state is in some doubt; see the notes after the results.", "values": {"filled_shells": {"Ba 5p": {"electrons_per_atom": 5.9, "centre_eV": -12.37, "lower_mark_eV": -12.5, "upper_mark_eV": -12.2}, "Mn 3d": {"electrons_per_atom": 4.8, "centre_eV": -3.69, "lower_mark_eV": -6.8, "upper_mark_eV": -1.0}, "Ir 5d": {"electrons_per_atom": 6.2, "centre_eV": -4.41, "lower_mark_eV": -7.5, "upper_mark_eV": -0.4}, "O 2p": {"electrons_per_atom": 4.9, "centre_eV": -3.71, "lower_mark_eV": -7.0, "upper_mark_eV": -1.1}}, "states_at_the_fermi_level_per_eV_per_atom": 0.29, "mean_states_per_eV_per_atom_in_ranges_from_the_fermi_level": {"−1.5 to 0 eV": 0.55, "−0.3 to 0 eV": 0.48, "0 to 0.3 eV": 0.3, "0 to 1.5 eV": 0.26}, "shares_at_the_fermi_level_percent": {"Ir 5d": 48, "O 2p": 44, "Mn 3d": 3, "Ba 5d": 2, "the rest": 4}, "states_at_the_fermi_level_per_eV_per_atom_of_its_element": {"Ba 5d": 0.05, "Mn 3d": 0.14, "Ir 5d": 0.83, "O 2p": 0.19}}, "structure": {"cell": {"a": 7.043, "c": 16.964}, "sites": [["Ba", "6c", 0, 0, 0.3524], ["Mn", "3a", 0, 0, 0], ["Ir", "9d", 0.5, 0, 0.5], ["O", "18h", 0.1281, 0.8719, 0.9414], ["O", "18h", 0.1334, 0.8666, 0.2014]], "relaxed_in": "r²SCAN", "starting_structure": "a calculated one from the Alexandria database"}, "ground_state": {"method": "r²SCAN", "program": "our DFT code", "energy_above_hull_meV_per_atom": 53, "magnetic_order": "ferrimagnetic"}, "notes_on_the_results": {"notes": ["Within 1.5 eV of the Fermi level the density of states, per eV and atom and averaged over about 0.1 eV, is highest (0.76) at −0.35 eV. It stays above half of that from −1.18 to −0.12 eV. Within 1.5 eV of the Fermi level it is lowest (0.001) at the upper end of that range.", "The remaining notes are on the crystal's structure and ground state.", "The Mn ions lie on a symmetry axis and, by a rough count from the net moment, may have their d level partly filled. Uniform strains that split it led to no clearly lower state, but no run started from a Jahn–Teller distortion that alternates from ion to ion. So r²SCAN could have missed a gap that needs such a distortion, or an order of the orbitals or charges.", "Spin–orbit coupling takes the ground state's density of states at the Fermi level from 0.29 to 0.37 per eV per atom."]}, "run_times": {"this_property": ["Our DFT code, r²SCAN single point with density of states, 2 runs (18 atoms, 6×6×6 k-mesh, 12×12×12 k-mesh for the density of states, spin-polarised): 63 to 74 s each on 16 vCPUs (AMD EPYC).", "Of these, the runs added for the analysis of the shells (methods run: r²SCAN) used 17 vCPU-minutes.", "Of these, the runs added for the analysis of the Fermi level (methods run: r²SCAN) used 20 vCPU-minutes.", "A calculation may also rest on runs that weren't added for it."]}}